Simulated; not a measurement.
{"formula": "CaAuSi", "space_group": "Pnma", "property": "optical response and colour of a metal", "method": {"name": "r²SCAN", "program": "dft", "known_error": "In our tests on 21 metals, its reflectance near 633 nm missed the measured one by 4 percentage points in the median, but by 19 to 28 in copper, TiN and AuAl₂, and in an earlier test by 38 in VN."}, "notes": ["The spectrum is that of independent particles, without local fields or spin–orbit coupling. The free electrons' damping isn't calculated, but taken as 0.1 eV. The transitions between bands are smeared by 0.1 eV, and their lifetimes, which would smooth peaks and dips, are left out.", "A reflectance is a flat surface's at normal incidence, and the colour is that of its mirror reflection in daylight. They and ε are means over polarisations. The film is free-standing and has that mean ε, and the sunlight is AM1.5G. The sphere is far smaller than the wavelength, and a value for a range is a mean over photon energy. The dip is the lowest clear local minimum from 390 to 750 nm, and its place is only rough.", "r²SCAN puts the filled d bands of Au too high, so any transitions from them begin too low, in a true metal by some tenths of an eV.", "The lowest plasmon is taken as the first energy at which ε₁ rises through zero with an ε₂ under 2, or under 5 if that zero is sharp. The strongest peak of energy loss can lie far higher. Over 8 eV ε₁ often grazes zero, so the plasmon can be many eV wide, and another zero could have counted. Its energy hasn't been tested against measurement."], "values": {"unscreened_plasma_energy_of_free_electrons_eV": 4.19, "least_unscreened_plasma_energy_over_polarisations_eV": 3.32, "polarisation_of_plasmon_and_onset": "along b", "lowest_plasmon_eV": 13.66, "interband_onset_eV": null, "reflectance_percent": {"450 nm": 49, "550 nm": 41, "633 nm": 39, "650 nm": 40}, "permittivity_at_633_nm": {"ε1": 6.1, "ε2": 12}, "dip_in_reflectance": {"wavelength_nm": 620, "reflectance_percent": 38}, "interband_ε2": {"0.5 eV": 15, "0.75 eV": 23, "1 eV": 24, "1.25 eV": 17, "1.5 eV": 10, "2 eV": 12, "3 eV": 13, "5 eV": 6.0}, "colour_CIELAB": {"L*": 70, "a*": 1, "b*": -8, "C*": 8}, "sunlight_absorbed_by_an_opaque_piece_percent": 49, "daylight_through_a_10_nm_film_percent": 32, "width_of_hyperbolic_range_eV": 0.0, "absorption_of_a_small_sphere_in_water_um2_per_um3": {"400 to 700 nm": 15, "700 to 1350 nm": 8.2}, "mean_interband_ε2_from_800_to_2500_nm": 18}, "structure": {"cell": {"a": 7.236, "b": 4.387, "c": 7.586}, "sites": [["Ca", "4c", -0.0001, 0.25, 0.2014], ["Au", "4c", 0.1954, 0.25, 0.5833], ["Si", "4c", 0.3087, 0.25, 0.9103]], "relaxed_in": "r²SCAN", "starting_structure": "a calculated one from the Open Quantum Materials Database"}, "ground_state": {"method": "r²SCAN", "program": "dft", "energy_above_hull_meV_per_atom": 42, "magnetic_order": "none"}, "notes_on_the_results": {"notes": ["The free electrons' plasma energy is 4.19 eV (3.3 along a, 5.1 along b and 4.0 along c). The plasmon is given for light polarised along b, where the crystal conducts best. That polarisation's ε₁ first rises through zero at 1.89 eV, but with an ε₂ of 7.1 that is too damped to count as a plasmon. The lowest zero that is sharp, or has little loss, is the plasmon at 13.66 eV.", "Up to 8 eV, the mean ε₂ of the transitions between bands has local peaks of 25 at 0.9 eV and 17 at 2.7 eV. For light polarised along b, the ε₂ of the transitions between bands is already over 1 at 0.3 eV, the lowest energy that is looked at, so no onset is given. A clear window, in which it stays under 1 just above the plasmon, is looked for only where the plasmon lies under 5 eV.", "At 633 nm, by axis, ε is 15 + 20i along a, 1.1 + 7.1i along b and 2.5 + 8.0i along c. Depending on the polarisation, it reflects 49% along a, 34% along b and 34% along c, a contrast of 15 points.", "Between 0.5 and 5 eV, a small sphere of it in water absorbs with its most prominent peak at 1.75 eV, where its cross-section for each volume is 17 μm² per μm³ and ε is −2.7 + 7.2i for the polarisation that absorbs most. By 5 eV that cross-section has risen further, to 79. The sphere's plasmon needs ε₁ near −3.5 and a small ε₂.", "From 5.09 eV to 6.38 eV, ε₁ is negative for one polarisation and positive for another, and that is the widest of several such stretches. But to count as hyperbolic it has to be larger in size than ε₂ in both, and no such range is 0.05 eV wide. Within that stretch it comes nearest at 5.24 eV, where ε is 0.30 + 5.3i along a, −2.2 + 6.3i along b and −1.1 + 4.7i along c.", "The remaining notes are on the crystal's structure and ground state.", "The crystal lies 42 meV per atom above another structure of this formula, one from OQMD in space group Imm2."]}, "run_times": {"this_property": ["r²SCAN single point with independent-particle optics (12 atoms, 250 k-points, 158 bands, k·p interpolation between the k-points): 3.6 min on 4 vCPUs (Intel Xeon)."]}}